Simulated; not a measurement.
{"formula": "Mg2Pt9Cu", "space_group": "P4/mmm", "property": "Bader charges", "method": {"name": "r²SCAN, with Bader's analysis of the density", "program": "our DFT code", "known_error": "In our tests on over 100 crystals, our DFT code's and VASP's mean charges of an element differed by 0.01 e in the median, and by about 0.3 e at most, in perchlorates, where our DFT code's match a calculation with all the electrons."}, "notes": ["Sites are numbered by element in the order of the structure's list, and are given only where an element's atoms differ by 0.05 e or more.", "A Bader charge is not an oxidation state: in a salt it's usually smaller, and in an alloy it also counts how the atoms share the space.", "Our own script averages the atoms' charges, and gives any maximum of the density on a bond between two like atoms of a non-metal or metalloid to those atoms.", "Electrons between the atoms, as in an electride, count as an atom's unless the density has a maximum there.", "The values leave out spin–orbit coupling."], "structure": {"cell": {"a": 3.907, "c": 11.729}, "sites": [["Mg", "2g", 0, 0, 0.3312], ["Pt", "1c", 0.5, 0.5, 0], ["Pt", "2e", 0, 0.5, 0.5], ["Pt", "2h", 0.5, 0.5, 0.3318], ["Pt", "4i", 0, 0.5, 0.1628], ["Cu", "1a", 0, 0, 0]], "relaxed_in": "r²SCAN", "starting_structure": "a calculated one from the Alexandria database"}, "values": {"mean_charges_e": {"Mg": 1.66, "Pt": -0.43, "Cu": 0.51}, "charges_of_unlike_sites_e": {"Pt1": -0.18, "Pt2": -0.54, "Pt3": -0.55, "Pt4": -0.37}, "mean_basin_volumes_Å3": {"Mg": 4.9, "Pt": 17.7, "Cu": 10.0}}, "ground_state": {"method": "r²SCAN", "program": "our DFT code", "energy_above_hull_meV_per_atom": 0, "magnetic_order": "none"}, "run_times": {"this_property": ["Our DFT code, r²SCAN single point with Bader charges (12 atoms, 486 k-points): 47 s on 4 vCPUs (AMD EPYC)."]}}